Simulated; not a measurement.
{"formula": "V3CrIr4", "space_group": "Cmmm", "property": "optical response and colour of a metal", "method": {"name": "r²SCAN", "program": "dft", "known_error": "In our tests on 21 metals, its reflectance near 633 nm missed the measured one by 4 percentage points in the median, but by 19 to 28 in copper, TiN and AuAl₂, and in an earlier test by 38 in VN."}, "notes": ["The spectrum is that of independent particles, without local fields or spin–orbit coupling. The free electrons' damping isn't calculated, but taken as 0.1 eV. The transitions between bands are smeared by 0.1 eV, and their lifetimes, which would smooth peaks and dips, are left out.", "A reflectance is a flat surface's at normal incidence, and the colour is that of its mirror reflection in daylight. They and ε are means over polarisations. The film is free-standing and has that mean ε, and the sunlight is AM1.5G. The sphere is far smaller than the wavelength, and a value for a range is a mean over photon energy. The dip is the lowest clear local minimum from 390 to 750 nm, and its place is only rough.", "These are the figures of the magnetic order that is given, and can change much with that order. The plasma energy and colour can be far off if the moments are false.", "The lowest plasmon is taken as the first energy at which ε₁ rises through zero with an ε₂ under 2, or under 5 if that zero is sharp. The strongest peak of energy loss can lie far higher. Over 8 eV ε₁ often grazes zero, so the plasmon can be many eV wide, and another zero could have counted. Its energy hasn't been tested against measurement.", "The remaining notes are on the crystal's structure and ground state.", "r²SCAN puts the magnetic metals Cr, Fe and Co too low in energy beside many of their compounds, so one that has been made can seem unstable, most of all where that element is among its competing phases.", "r²SCAN can give a metal moments that are too large, or that the real one lacks, and can choose the wrong order."], "structure": {"cell": {"a": 7.184, "b": 7.777, "c": 3.918}, "sites": [["V", "2a", 0, 0, 0], ["V", "4j", 0, 0.2755, 0.5], ["Cr", "2b", 0.5, 0, 0], ["Ir", "4e", 0.25, 0.25, 0], ["Ir", "4h", 0.2309, 0, 0.5]], "relaxed_in": "r²SCAN", "starting_structure": "a calculated one, made by putting other elements into a structure from the Materials Project or the Crystallography Open Database and relaxing it with the learned potential PET-OMat"}, "values": {"unscreened_plasma_energy_of_free_electrons_eV": 4.19, "least_unscreened_plasma_energy_over_polarisations_eV": 3.85, "polarisation_of_plasmon_and_onset": "along c", "lowest_plasmon_eV": 12.57, "interband_onset_eV": null, "reflectance_percent": {"450 nm": 62, "550 nm": 61, "633 nm": 60, "650 nm": 59}, "permittivity_at_633_nm": {"ε1": 9.7, "ε2": 36}, "dip_in_reflectance": {"wavelength_nm": 660, "reflectance_percent": 59}, "interband_ε2": {"0.5 eV": 64, "0.75 eV": 57, "1 eV": 46, "1.25 eV": 45, "1.5 eV": 39, "2 eV": 36, "3 eV": 32, "5 eV": 11}, "colour_CIELAB": {"L*": 82, "a*": 0, "b*": -1, "C*": 1}, "sunlight_absorbed_by_an_opaque_piece_percent": 37, "daylight_through_a_10_nm_film_percent": 11, "width_of_hyperbolic_range_eV": 0.0, "absorption_of_a_small_sphere_in_water_um2_per_um3": {"400 to 700 nm": 7.2, "700 to 1350 nm": 3.1}, "mean_interband_ε2_from_800_to_2500_nm": 49}, "ground_state": {"method": "r²SCAN", "program": "dft", "energy_above_hull_meV_per_atom": 24, "magnetic_order": "ferrimagnetic"}, "notes_on_the_results": {"notes": ["The free electrons' plasma energy is 4.19 eV (3.9 along a, 3.9 along b and 4.7 along c). The plasmon is given for light polarised along c, where the crystal conducts best. That polarisation's ε₁ first rises through zero at 0.72 eV, but with an ε₂ of 49 that is too damped to count as a plasmon. The lowest zero that is sharp, or has little loss, is the plasmon at 12.57 eV.", "For light polarised along c, the ε₂ of the transitions between bands is already over 1 at 0.3 eV, the lowest energy that is looked at, so no onset is given. A clear window, in which it stays under 1 just above the plasmon, is looked for only where the plasmon lies under 5 eV.", "The absorption of a small sphere of it in water has no strong, clear peak between 0.5 and 5 eV, but rises to 44 μm² per μm³ by 5 eV. The sphere's plasmon needs ε₁ near −3.5 and a small ε₂.", "From 2.58 eV to 2.89 eV, ε₁ is negative for one polarisation and positive for another, and that is the widest of several such stretches. But to count as hyperbolic it has to be larger in size than ε₂ in both, and no such range is 0.05 eV wide. Within that stretch it comes nearest at 2.66 eV, where ε is −2.4 + 35i along a, 2.2 + 34i along b and 0.57 + 36i along c."]}, "run_times": {"this_property": ["r²SCAN single point with independent-particle optics (8 atoms, 784 k-points, 392-point k-mesh for the optics, 138 bands, k·p interpolation between the k-points, spin-polarised): 97 s on 16 vCPUs (Intel Xeon)."]}}